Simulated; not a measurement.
{"formula": "BiCu(PO4)2", "space_group": "P2_1/m", "property": "orbital make-up of the electronic states", "method": {"name": "r²SCAN+U (U = 3 eV on Cu), with Löwdin's projections of the states", "program": "our DFT code", "known_error": "In our tests on eleven compounds of Cr to Ni, VASP's U, which acts on other orbitals than our DFT code's, gave the d states 1 to 9 points more of the valence edge, in one made the lowest empty state another band's, and moved the d states' centre up by up to 0.4 eV and the anion's p down by up to 0.6 in the five where those were compared, while another choice of orbitals often changes a share by 10 to 60% of itself."}, "notes": ["Our DFT code projects the states on free atoms' orbitals, made orthogonal by Löwdin's method, and our own script averages over energy, so counts and shares are approximate.", "A shell's centre is the mean energy of the middle 80% of its filled states, over all its element's atoms, and its marks are the means around their 10% and 90% points. Its count includes its share of the bonds, so a formally empty shell has one too.", "What a shell has below the lowest energy that is counted, as in the 2s bands of N, O and F, is left out, so its count can be short.", "Energies are from the Fermi level, and states are counted down to −12 eV, or −17 for Bi 6s. A shell may have gaps between its marks, so its centre is a mean and needn't be a level. Weight in a distant band can pull a mark far out, and the centre too.", "The U lowers the filled states of the shell that it acts on and raises the empty ones, so these figures depend on its size.", "Densities of states are of both spins, and are converged to about 5%, except beside narrow peaks and in dips. Those at the Fermi level are averaged over about 0.1 eV, so beside a steep edge they take in its tail.", "The rest of the states lies in shells that aren't named, such as most elements' outer s, or in no orbital, as between the atoms. Most metals' empty p shells aren't projected on, so their neighbours' counts and shares take in part of that weight.", "These states are calculated without spin–orbit coupling, which would split Bi 6p.", "The remaining notes are on the crystal's structure and ground state.", "r²SCAN+U can choose the wrong magnetic order, or give one to a crystal that really has none."], "caution": "The crystal's structure or ground state is in some doubt; see the notes after the results.", "structure": {"cell": {"a": 4.934, "b": 6.313, "c": 9.976, "beta": 96.77}, "sites": [["Bi", "2e", 0.098, 0.25, 0.2994], ["Cu", "2e", 0.3483, 0.25, 0.7981], ["P", "2e", 0.6053, 0.25, 0.095], ["P", "2e", 0.8306, 0.25, 0.5924], ["O", "2e", 0.1396, 0.25, 0.6256], ["O", "2e", 0.3033, 0.25, 0.1174], ["O", "2e", 0.6243, 0.25, 0.9448], ["O", "2e", 0.7638, 0.25, 0.438], ["O", "4f", 0.3061, 0.5601, 0.3437], ["O", "4f", 0.2343, 0.5596, 0.8317]], "relaxed_in": "r²SCAN+U (U = 3 eV on Cu)", "starting_structure": "a calculated one from the Materials Project"}, "values": {"filled_shells": {"Bi 6s": {"electrons_per_atom": 1.6, "centre_eV": -8.66, "lower_mark_eV": -11.0, "upper_mark_eV": -0.8}, "Bi 6p": {"electrons_per_atom": 1.2, "centre_eV": -5.27, "lower_mark_eV": -7.8, "upper_mark_eV": -2.5}, "Cu 3d": {"electrons_per_atom": 9.2, "centre_eV": -3.51, "lower_mark_eV": -5.7, "upper_mark_eV": -1.7}, "P 3p": {"electrons_per_atom": 1.0, "centre_eV": -5.49, "lower_mark_eV": -6.8, "upper_mark_eV": -3.0}, "O 2p": {"electrons_per_atom": 5.0, "centre_eV": -3.39, "lower_mark_eV": -7.0, "upper_mark_eV": -1.1}}, "states_at_the_fermi_level_per_eV_per_atom": 0.17, "mean_states_per_eV_per_atom_in_ranges_from_the_fermi_level": {"−1.5 to 0 eV": 0.49, "−0.3 to 0 eV": 0.14, "0 to 0.3 eV": 0.19, "0 to 1.5 eV": 0.056}, "shares_at_the_fermi_level_percent": {"O 2p": 71, "Bi 6s": 22, "Bi 6p": 1, "Cu 3d": 1, "P 3p": 1, "the rest": 4}, "states_at_the_fermi_level_per_eV_per_atom_of_its_element": {"Bi 6s": 0.43, "Bi 6p": 0.027, "Cu 3d": 0.023, "P 3p": 0.008, "O 2p": 0.18}}, "ground_state": {"method": "r²SCAN+U", "program": "our DFT code", "energy_above_hull_meV_per_atom": 105, "magnetic_order": "antiferromagnetic"}, "notes_on_the_results": {"notes": ["Within 1.5 eV of the Fermi level the density of states, per eV and atom and averaged over about 0.1 eV, is highest (0.85) at −1.35 eV. Within 1.5 eV of the Fermi level it is lowest (0.000) at +1.15 eV.", "The remaining notes are on the crystal's structure and ground state.", "The electrons with a U may settle in several states, and this is the lowest that a search found in this cell.", "The ground state's Fermi level lies about 0.5 eV below a gap of about 1.4 eV, with 4 holes between them for every 48 atoms.", "The crystal comes out as a metal with its U, which suits insulators: a U favours moments, and an order of charges or orbitals that would open a gap can be missed."]}, "run_times": {"this_property": ["Our DFT code, r²SCAN+U single point with density of states (48 atoms, 96 k-points, 539-point k-mesh for the density of states, spin-polarised): 5.9 min on 16 vCPUs (Intel Xeon)."]}}